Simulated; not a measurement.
{"formula": "Pd9Au2Bi4", "space_group": "P-3m1", "property": "orbital make-up of the electronic states", "method": {"name": "r²SCAN, with Löwdin's projections of the states", "program": "our DFT code", "known_error": "In our tests on 61 crystals, our DFT code and VASP agreed within 0.05 eV on a centre and 1 point on a share nine times in ten, but another choice of orbitals often changes a share by 10 to 60% of itself, and typically moves a centre by 0.1 eV, or by 0.3 for an early metal's d and 0.7 for a metal's p."}, "notes": ["Our DFT code projects the states on free atoms' orbitals, made orthogonal by Löwdin's method, and our own script averages over energy, so counts and shares are approximate.", "A shell's centre is the mean energy of the middle 80% of its filled states, over all its element's atoms, and its marks are the means around their 10% and 90% points. Its count includes its share of the bonds, so a formally empty shell has one too.", "Energies are from the Fermi level, and states are counted down to −12 eV, or −17 for Bi 6s and Bi 6p. A shell may have gaps between its marks, so its centre is a mean and needn't be a level. Weight in a distant band can pull a mark far out, and the centre too.", "Densities of states are of both spins, and are converged to about 5%, except beside narrow peaks and in dips. Those at the Fermi level are averaged over about 0.1 eV, so beside a steep edge they take in its tail.", "The rest of the states lies in shells that aren't named, such as most elements' outer s, or in no orbital, as between the atoms. Most metals' empty p shells aren't projected on, so their neighbours' counts and shares take in part of that weight.", "These states are calculated without spin–orbit coupling, which would split Au 5d and Bi 6p."], "structure": {"cell": {"a": 4.647, "c": 14.721}, "sites": [["Pd", "1a", 0, 0, 0], ["Pd", "2c", 0, 0, 0.1979], ["Pd", "2c", 0, 0, 0.4026], ["Pd", "2d", "1/3", "2/3", 0.074], ["Pd", "2d", "1/3", "2/3", 0.4612], ["Au", "2d", "1/3", "2/3", 0.2661], ["Bi", "2d", "1/3", "2/3", 0.6427], ["Bi", "2d", "1/3", "2/3", 0.8845]], "relaxed_in": "r²SCAN", "starting_structure": "a calculated one from the Alexandria database"}, "values": {"filled_shells": {"Pd 4d": {"electrons_per_atom": 9.4, "centre_eV": -2.6, "lower_mark_eV": -4.5, "upper_mark_eV": -1.2}, "Au 5d": {"electrons_per_atom": 9.7, "centre_eV": -4.39, "lower_mark_eV": -5.5, "upper_mark_eV": -2.3}, "Bi 6s": {"electrons_per_atom": 1.8, "centre_eV": -11.07, "lower_mark_eV": -12.3, "upper_mark_eV": -2.5}, "Bi 6p": {"electrons_per_atom": 3.1, "centre_eV": -4.01, "lower_mark_eV": -6.1, "upper_mark_eV": -0.8}}, "states_at_the_fermi_level_per_eV_per_atom": 0.31, "mean_states_per_eV_per_atom_in_ranges_from_the_fermi_level": {"−1.5 to 0 eV": 0.8, "−0.3 to 0 eV": 0.34, "0 to 0.3 eV": 0.31, "0 to 1.5 eV": 0.33}, "shares_at_the_fermi_level_percent": {"Pd 4d": 47, "Bi 6p": 31, "Au 5d": 3, "Bi 6s": 3, "the rest": 16}, "states_at_the_fermi_level_per_eV_per_atom_of_its_element": {"Pd 4d": 0.24, "Au 5d": 0.073, "Bi 6s": 0.035, "Bi 6p": 0.37}}, "ground_state": {"method": "r²SCAN", "program": "our DFT code", "energy_above_hull_meV_per_atom": 58, "magnetic_order": "none"}, "notes_on_the_results": {"notes": ["Within 1.5 eV of the Fermi level the density of states, per eV and atom and averaged over about 0.1 eV, is highest (2.82) at the lower end of that range. Within 1.5 eV of the Fermi level it is lowest (0.30) at +1.45 eV."]}, "run_times": {"this_property": ["Our DFT code, r²SCAN single point with density of states (15 atoms, 243 k-points, 1,280-point k-mesh for the density of states): 19 s on 16 vCPUs (AMD EPYC)."]}}